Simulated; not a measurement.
{"formula": "ThS", "space_group": "Fm-3m", "property": "relaxed structure and ground state", "method": {"name": "BEEF-vdW", "program": "VASP 6.6.1", "in_general": "The crystal is relaxed with density functional theory in VASP, a plane-wave PAW code, using BEEF-vdW, a nonlocal van der Waals functional that was trained on molecules, solids and surfaces, with spin. DFT starts from a learned potential's guess (PET-MAD or PET-OMat) where that lies near the starting structure, and from the starting structure too where the guess goes far. A few collinear magnetic orders are tried wherever a moment survives, and the relaxation keeps the starting symmetry unless such an order lowers it. All this is at 0 K, for perfectly ordered crystals, without zero-point energy, spin–orbit coupling or a Hubbard U. VASP gives the energies, forces and stresses, and our own optimiser moves the atoms and the cell, with the stress corrected for the finite cutoff."}, "notes": ["Thorium has no stable isotope, so this crystal is radioactive."], "values": {"volume_Å3_per_atom": 23.57, "density_g_per_cm3": 9.3, "formation_energy_eV_per_atom": -1.829, "band_gap_eV": 0.0, "magnetic_order": "none"}, "structure": {"cell": {"a": 5.734}, "sites": [["Th", "4a", 0, 0, 0], ["S", "4b", 0.5, 0.5, 0.5]], "relaxed_in": "BEEF-vdW", "starting_structure": "a measured one from the Crystallography Open Database", "before_relaxation": {"space_group": "Fm-3m", "cell": {"a": 5.671}, "sites": [["Th", "4a", 0, 0, 0], ["S", "4b", 0.5, 0.5, 0.5]]}}, "measured": ["Measured at an unlisted temperature: a = 5.671 Å (Lovell et al., Journal of Nuclear Materials 39, 303, 1971; COD 1538652). The relaxed volume is 3.4% larger."], "notes_on_the_results": {"notes": ["Relaxed ThS: space group Fm-3m, 2 atoms in the primitive cell, 23.57 Å³ per atom, 9.30 g/cm³", "Neighbours: Th has 6 S at 2.87 Å [ThS₆ octahedron]. S has 6 Th at 2.87 Å.", "Formation energy: −1.829 eV per atom, from fcc Th (space group Fm-3m) and orthorhombic S₈ (space group Fddd).", "Magnetism: no moments. No lower state came from starting with parallel spins. The first, coarse run had moments, which died in the relaxation.", "Band gap (BEEF-vdW): none, so it is a metal. The density of states at the Fermi level, averaged over about 0.1 eV, is 0.74 per eV per atom."]}, "run_times": {"this_calculation": ["VASP, BEEF-vdW single point, 3 runs (2 atoms, light settings): from 11 s (5×5×5 k-mesh, spin-polarised) to 31 s (1,024 k-points, spin-polarised) on 16 vCPUs, summing to 58 s.", "The learned potential PET-OMat, finite-difference Hessian to precondition DFT's relaxation, 3 runs (2 atoms): 11 to 16 s each on 4 vCPUs (Intel Xeon), summing to 40 s.", "VASP, BEEF-vdW relaxation, 3 runs (2 atoms): from 46 s (13×13×13 k-mesh, 3 steps) to 1.9 min (1,024 k-points, spin-polarised, 4 steps) on 16 vCPUs, summing to 3.9 min.", "VASP, BEEF-vdW single point with band energies (2 atoms, 1,024 k-points, bands at 96 k-points): 28 s on 16 vCPUs (Intel Xeon).", "Together these used 89 vCPU-minutes."]}}